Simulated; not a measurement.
{"formula": "CaAl4O7", "space_group": "C2/c", "property": "point defect", "of": {"defect": "Li on Ca's site"}, "method": {"name": "HSE06 supercell at one k-point, with the atoms held where r²SCAN left them after a search in PBEsol, and corrected for its size", "program": "VASP 6.6.1, with our DFT code for the band gap and the permittivities, and pydefect 0.10.1 for the correction", "known_error": "Only two deep acceptors' levels were checked, which were 0.06 and 0.13 eV deeper than measured."}, "notes": ["Charges from +3 to −1 were calculated, in a supercell of 96 atoms whose images lie 10.4 Å apart. There, at one mean-value k-point, away from Γ, VASP relaxed 13 defect structures with PBEsol, and then, with r²SCAN, the best at each charge that the defect held. A relaxation stops, often at its first step in the second functional, once it is predicted to gain under 4 meV more in the first or 8 meV in the second, and that gain is counted. One that runs out of steps may have up to 50 meV left. The size correction (after Kumagai and Oba) uses a static permittivity of 6.2 to 13.5 by axis.", "Only the nearest neighbours are listed, so longer bonds may be left out.", "The remaining notes are on the crystal's structure and ground state.", "The gap in r²SCAN is typically 20 to 30% too narrow, by our tests."], "caution": "Some of these results are doubtful; see the notes after them.", "values": {"host_band_gap_eV": 5.83, "stable_charges": [0, -1], "transition_levels": [{"charges": "0/-1", "above_valence_band_eV": 0.72, "below_conduction_band_eV": 5.11}]}, "structure": {"cell": {"a": 12.855, "b": 8.876, "c": 5.449, "beta": 106.51}, "sites": [["Ca", "4e", 0, 0.1937, 0.25], ["Al", "8f", 0.1204, 0.4405, 0.7442], ["Al", "8f", 0.1632, 0.0861, 0.8038], ["O", "4e", 0, 0.4681, 0.25], ["O", "8f", 0.1152, 0.0532, 0.0689], ["O", "8f", 0.1185, 0.2549, 0.6489], ["O", "8f", 0.1929, 0.4436, 0.0808]], "relaxed_in": "r²SCAN", "starting_structure": "a measured one from the Crystallography Open Database"}, "ground_state": {"method": "r²SCAN", "program": "our DFT code", "energy_above_hull_meV_per_atom": 3, "magnetic_order": "none"}, "notes_on_the_results": {"notes": ["VASP then ran HSE06 on two of the defect's structures and on the perfect cell, with the atoms held. Those are the states that were stable in r²SCAN or might become so, and the hybrid hasn't tested any other charge. The valence-band top is the perfect cell's highest level, moved by r²SCAN's step from its k-point to the true top, and the gap of 5.8 eV is HSE06's by our DFT code.", "As the Fermi level rises through the gap, the defect's charge goes from 0 to −1. (0/−1) lies 0.72 eV above the valence-band top and 5.11 eV below the conduction-band bottom. No positive state was found to be stable in the gap.", "Counting from the valence-band top, the study from r²SCAN's energies, in the same gap, has (0/−1) at 0.92 eV.", "At a charge of −1, it has 5 O at 2.22 to 2.39 Å, where Ca had 5 O at 2.34 to 2.44 Å. At a charge of 0, with one unpaired electron and 81% of the atoms' spin on two O, it has 5 O at 2.19 to 2.53 Å, where Ca had 5 O at 2.34 to 2.44 Å.", "HSE06 often makes so wide a gap too narrow, by a few tenths of an eV or, in the widest, by over 2 eV, so levels may lie further from one edge or both than is given, and one just inside the true gap may be missed."]}, "run_times": {"this_property": ["Our DFT code, r²SCAN single point (24 atoms, 36 k-points): 13 s on 4 vCPUs (AMD EPYC).", "Our DFT code, HSE06 single point (24 atoms, 30 k-points): 58 s on 16 vCPUs (AMD EPYC).", "Our DFT code, r²SCAN single point with band energies (24 atoms, 60 k-points, bands at 4 k-points): 16 s on 4 vCPUs (AMD EPYC).", "Our DFT code, r²SCAN DFPT Γ-point phonons, permittivity and Born charges with their ground state (24 atoms, 36 k-points, further k-points of its own for the field's response): 36 s on 16 vCPUs (AMD EPYC).", "pydefect, finite-size charge corrections, 14 runs: 2 to 3 s each on 4 vCPUs, summing to 37 s.", "Its runs, timed or not, include those on the perfect crystal, and the semilocal search for the defect's structures."]}}